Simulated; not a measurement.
{"molecule": "TaH5", "what": "How tantalum pentahydride ionises, takes up an electron and breaks into ions, in the gas", "formula": "H5Ta", "about": "Each species is calculated as one molecule in vacuum, in its lowest form found. Molecules are chosen to fill series, and some have never been made.", "series": ["The ions of MH5, in the gas", "The ions of TaX5, in the gas", "The ions of TaHₙ, in the gas", "The ions of TaH₅₋ₙFₙ, in the gas", "The ions of TaH₅₋ₙClₙ, in the gas", "Ions by the loss of H from MH5, in the gas", "Ions by the loss of X from TaX5, in the gas", "Ions by the loss of H from TaHₙ, in the gas", "Ions by the loss of H from TaH₅₋ₙFₙ, in the gas", "Ions by the loss of H from TaH₅₋ₙClₙ, in the gas"], "method": {"program": "PySCF 2.15.1, with density fitting. Our own code converges most of its orbitals, by direct minimisation, moves the atoms, and does some of its sums in a faster order.", "structures": "Relaxed in ωB97X-D3(BJ) and def2-TZVP (def2-SVP on C and H past 12 atoms), with core potentials beyond Kr, and with diffuse s and p functions for an anion. Differences of its forces gave the harmonic vibrations. Hirshfeld's charges and spins rest on spherical, spin-restricted Hartree–Fock atoms in their ground configurations, with fractional fillings.", "search": "A neutral's shapes, conformers and spins were searched with the learned potential OrbMol-v2, and then with DFT. Each ion was relaxed in its likely spins, first in def2-SVP, from the neutral's structure, from forms that the potential proposed and, with up to 8 atoms, from stretched and bent ones. It's the lowest form that any start reached, even if its bonds changed. Other isomers weren't searched for, and may lie lower.", "energies": "Differences of single points on those structures, with all electrons and scalar relativity (X2C), in x2c-TZVPPall with diffuse s, p and d functions (on H, x2c-TZVPall with a diffuse s). Each electronic state is the lowest found in ωB97X-D3(BJ), and the other methods start from it. Open shells are unrestricted, and so is a singlet where that was found to lower it. The main method is ωB97M-V, whose VV10 term is added after convergence, and B2GP-PLYP is a double hybrid. Each species has the spin that is lowest in ωB97M-V, unless all three other functionals put another lower. PBE0, and r²SCAN more so, tend to spread a hole or an extra electron too widely, which makes such ions too stable. An anion counts only if it holds its electron, in ωB97M-V and at its own structure, since the energy of one that doesn't depends on the basis.", "CCSD(T)": "On BHandHLYP's determinant of the same state, in x2c-QZVPPall with diffuse s to f functions (on H, x2c-TZVPPall with diffuse s and p). The empty orbitals are cut to the natural ones with fillings over about 10⁻⁴, and MP2 adds the rest. The valence is correlated, with the outer core of groups 1 to 12 and the filled d shell of groups 13 and 14. It isn't extrapolated to a complete basis.", "shared_terms": "Every method's value includes the same spin–orbit shift, from two-component X2C with Boettger's screening, in a split-valence basis, with 30% exact and 70% non-collinear Slater exchange, whose spin part is scaled where a transition metal's spin would otherwise change. In tests that scaling itself lowered a state by up to 0.14 eV (2% of an ionisation energy), and which states had it isn't recorded. The shift can also miss much of a degenerate level's lowering, which matters most in small radicals of heavy metals. Adiabatic values and thresholds are for 0 K, with the same unscaled zero-point energies. Vertical ones have none. An affinity is positive where the anion lies below the neutral.", "neutrals_whose_search_was_refined_in_PBE0-D3(BJ)_in_dft": ["TaH5", "TaH4"]}, "checks_against_measurements": ["On 24 measured vertical ionisation energies of transition metals' compounds (d⁰ and d¹⁰ halides and oxides, metallocenes and two carbonyls), ωB97M-V is off by a mean of 0.22 eV (2.3%), which passes the limit of 5% that was set beforehand, as do its trends. It had no case like this one, so this counts as unchecked.", "On 23 measured adiabatic ionisation energies of transition metals' compounds (small oxides, carbonyls, Cp compounds and three monofluorides), ωB97M-V is off by a mean of 0.22 eV (2.9%), which passes the limit of 5% that was set beforehand, as do its trends. It had no case like this one, so this counts as unchecked.", "On 36 measured adiabatic electron affinities of transition metals' compounds (mostly oxides and carbonyls, with only two halides), ωB97M-V is off by a mean of 0.20 eV (9.8%), which passes the limit of 12% that was set beforehand, as do its trends. It had no case like this one, so this counts as unchecked.", "On 14 measured vertical detachment energies (two thirds of them of metal halides' closed-shell anions), ωB97M-V is off by a mean of 0.13 eV (2.7%), but that is too few to judge. It gave no value for 1 more. Its mean signed error is -2.0%, and its largest is 0.22 eV. Its differences between related molecules are 17% off, and 5 of the 5 that are clearly not zero have the right sign. The other methods' mean errors are PBE0-D3(BJ) 11.1% on 14, r²SCAN-D4 15.0% on 14, B2GP-PLYP-D3(BJ) 5.4% on 14, CCSD(T) 1.2% on 14.", "On 16 measured thresholds of dissociative ionisation (of halomethanes, three hydrides and three carbonyls), ωB97M-V is off by a mean of 0.25 eV (2.1%), which passes the limit of 3% that was set beforehand, as do its trends. It had no case like this one, so this counts as unchecked.", "Vertical affinities and the other thresholds have no check of their own."], "check_of_the_search": "120 of these molecules, of up to 25 atoms, were drawn at random and calculated again from other starts, with twice the search. Of 63 main-group ones, 59 kept their ionisation energies and adiabatic affinity within 0.05 eV (about 0.5% of an ionisation energy), and in 1 a value changed by over 0.2 eV or only one search found the ion. Of 57 with a transition metal, 54 kept their ionisation energies and adiabatic affinity within 0.05 eV (about 0.5% of an ionisation energy), and in none a value changed by over 0.2 eV or only one search found the ion.", "check_in_a_second_code": "Psi4 1.11 repeated ωB97M-V's single points for 56 small molecules drawn at random, from its own first guess and with no search for the electronic state. Of 99 adiabatic ionisation energies and affinities, 88 agree within 0.02 eV (about 0.2% of an ionisation energy, or 1% of an affinity), and 9 differ by over 0.1 eV. In 8 of those Psi4's total energies are the higher, as they would be if it stopped in a higher state. The median difference is 0.3 meV. ", "ionisation": {"vertical_ionisation_energy": {"eV": {"ωB97M-V": 11.06, "PBE0-D3(BJ)": 10.85, "r²SCAN-D4": 10.73, "B2GP-PLYP-D3(BJ)": 11.07, "CCSD(T)": 11.06}, "agreement": "They agree on its sign, and span 0.34 eV (3% of ωB97M-V's).", "of_which_eV": {"spin–orbit": -0.14}}, "adiabatic_ionisation_energy": {"the_ion_is": "rearranged", "eV": {"ωB97M-V": 8.52, "PBE0-D3(BJ)": 8.46, "r²SCAN-D4": 8.49, "B2GP-PLYP-D3(BJ)": 8.46, "CCSD(T)": 8.51}, "agreement": "They agree on its sign, and span 0.06 eV (1% of ωB97M-V's).", "of_which_eV": {"zero-point": 0.09, "spin–orbit": -0.01}}, "the_ion's_relaxation_from_the_neutral's_structure_in_ωB97M-V_eV": -2.75, "the_orbital_that_is_emptied_in_ωB97M-V": {"percent_on": {"H 1s": 66, "Ta 5d": 30}, "rms_radius_Å": 1.6, "without_that_electron_it_is_a": "doublet"}, "notes": ["TaH5⁺ has 1 new H–H contact at a bonding distance (0.80 Å).", "A spectrum is unlikely to show the adiabatic value, since that form is so unlike the neutral, and a barrier may lie between them."]}, "attachment": {"vertical_electron_affinity": {"eV": {"ωB97M-V": 1.14, "PBE0-D3(BJ)": 1.12, "r²SCAN-D4": 1.1, "B2GP-PLYP-D3(BJ)": 1.06, "CCSD(T)": 1.14}, "agreement": "They agree on its sign, and span 0.08 eV (7% of ωB97M-V's).", "of_which_eV": {"spin–orbit": 0.0}}, "adiabatic_electron_affinity": {"eV": {"ωB97M-V": 1.4, "PBE0-D3(BJ)": 1.34, "r²SCAN-D4": 1.33, "B2GP-PLYP-D3(BJ)": 1.27, "CCSD(T)": 1.37}, "agreement": "They agree on its sign, and span 0.13 eV (9% of ωB97M-V's).", "of_which_eV": {"zero-point": 0.13, "spin–orbit": 0.0}}, "anion's_vertical_detachment_energy": {"eV": {"ωB97M-V": 1.68, "PBE0-D3(BJ)": 1.62, "r²SCAN-D4": 1.63, "B2GP-PLYP-D3(BJ)": 1.54, "CCSD(T)": 1.59}, "agreement": "They agree on its sign, and span 0.14 eV (8% of ωB97M-V's).", "of_which_eV": {"spin–orbit": 0.02}}, "the_ion's_relaxation_from_the_neutral's_structure_in_ωB97M-V_eV": -0.13, "the_extra_electron's_orbital_in_the_relaxed_anion_in_ωB97M-V": {"percent_on": {"Ta 5d": 99}, "rms_radius_Å": 1.4, "without_that_electron_it_is_a": "singlet"}}, "breaking": {"a_threshold_is": "The least energy that an electron has to bring, for two parts at rest in their lowest forms. An ion can appear later than that, since no barrier or rate of breaking is calculated, and attachment happens only at the molecule's resonances, which aren't calculated either. A negative threshold means that the step gives out energy. To break a bond into neutrals or an ion pair, an electron usually has to excite the molecule first, which can take several eV more than the energy given. Only the breaks that are listed were calculated, and another, such as one within a ligand or the loss of H2 or HX, may need less.", "breaks": [{"parts": [{"species": "TaH4", "name": "tantalum tetrahydride", "spins": {"TaH4": "doublet", "TaH4⁺": "singlet", "TaH4⁻": "triplet"}, "in_ωB97M-V_eV": {"adiabatic ionisation energy": 7.9, "adiabatic electron affinity": 1.28}}, {"species": "H", "name": "hydrogen atom", "spins": {"H": "doublet", "H⁺": "singlet", "H⁻": "singlet"}, "in_ωB97M-V_eV": {"adiabatic ionisation energy": 13.45, "adiabatic electron affinity": 0.76}}], "thresholds": [{"bond dissociation energy at 0 K": "TaH5 → TaH4 + H", "eV": {"ωB97M-V": 2.63, "PBE0-D3(BJ)": 2.59, "r²SCAN-D4": 2.7, "B2GP-PLYP-D3(BJ)": 2.61, "CCSD(T)": 2.68}, "agreement": "They agree on its sign, and span 0.11 eV (4% of ωB97M-V's).", "of_which_eV": {"zero-point": -0.24, "spin–orbit": 0.0}}, {"dissociative ionisation": "e⁻ + TaH5 → TaH4⁺ + H + 2 e⁻", "eV": {"ωB97M-V": 10.52, "PBE0-D3(BJ)": 10.48, "r²SCAN-D4": 10.58, "B2GP-PLYP-D3(BJ)": 10.44, "CCSD(T)": 10.53}, "agreement": "They agree on its sign, and span 0.14 eV (1% of ωB97M-V's).", "of_which_eV": {"zero-point": -0.15, "spin–orbit": -0.01}, "dissociation_energy_of_TaH5⁺_into_these_in_ωB97M-V_eV": 2.0}, {"dissociative ionisation": "e⁻ + TaH5 → TaH4 + H⁺ + 2 e⁻", "eV": {"ωB97M-V": 16.08, "PBE0-D3(BJ)": 16.23, "r²SCAN-D4": 16.3, "B2GP-PLYP-D3(BJ)": 16.19, "CCSD(T)": 16.28}, "agreement": "They agree on its sign, and span 0.22 eV (1% of ωB97M-V's).", "of_which_eV": {"zero-point": -0.24, "spin–orbit": 0.0}, "dissociation_energy_of_TaH5⁺_into_these_in_ωB97M-V_eV": 7.56}, {"dissociative attachment": "e⁻ + TaH5 → TaH4⁻ + H", "eV": {"ωB97M-V": 1.34, "PBE0-D3(BJ)": 1.3, "r²SCAN-D4": 1.33, "B2GP-PLYP-D3(BJ)": 1.43, "CCSD(T)": 1.4}, "agreement": "They agree on its sign, and span 0.13 eV (10% of ωB97M-V's).", "of_which_eV": {"zero-point": -0.33, "spin–orbit": 0.01}, "dissociation_energy_of_TaH5⁻_into_these_in_ωB97M-V_eV": 2.74}, {"dissociative attachment": "e⁻ + TaH5 → TaH4 + H⁻", "eV": {"ωB97M-V": 1.86, "PBE0-D3(BJ)": 2.01, "r²SCAN-D4": 2.02, "B2GP-PLYP-D3(BJ)": 2.1, "CCSD(T)": 1.96}, "agreement": "They agree on its sign, and span 0.24 eV (13% of ωB97M-V's).", "of_which_eV": {"zero-point": -0.24, "spin–orbit": 0.0}, "dissociation_energy_of_TaH5⁻_into_these_in_ωB97M-V_eV": 3.26}, {"ion pair": "e⁻ + TaH5 → TaH4⁺ + H⁻ + e⁻", "eV": {"ωB97M-V": 9.76, "PBE0-D3(BJ)": 9.9, "r²SCAN-D4": 9.9, "B2GP-PLYP-D3(BJ)": 9.93, "CCSD(T)": 9.81}, "agreement": "They agree on its sign, and span 0.17 eV (2% of ωB97M-V's).", "of_which_eV": {"zero-point": -0.15, "spin–orbit": -0.01}}]}], "notes": ["In ωB97M-V the lowest dissociative ionisation here is e⁻ + TaH5 → TaH4⁺ + H + 2 e⁻, at 10.52 eV. It's the lowest in the other methods too.", "In ωB97M-V the lowest dissociative attachment here is e⁻ + TaH5 → TaH4⁻ + H, at 1.34 eV. It's the lowest in the other methods too."]}, "structures": [{"species": "TaH5", "spin": "singlet", "in_ωB97X-D3(BJ)": {"parts": [{"part": "Ta", "count": 1, "Hirshfeld_charge_e": 0.63}, {"part": "H", "count": 4, "distances_Å": {"Ta–H": 1.754}, "Hirshfeld_charge_e": -0.12}, {"part": "H", "count": 1, "distances_Å": {"Ta–H": 1.793}, "Hirshfeld_charge_e": -0.15}], "angles_degrees": {"H–Ta–H": [78, 117, 125]}, "zero_point_energy_eV": 0.873, "harmonic_wavenumbers_cm⁻¹": "273 274 738 738 787 836 866 1852 1883 1926 1926 1986", "atoms_Å": "Ta 0.000 0.000 0.000; H 1.306 0.720 0.923; H -0.495 0.495 -1.608; H -0.595 1.626 0.280; H -0.901 -1.351 0.761; H 1.406 -0.410 -0.965"}}, {"species": "TaH5⁺", "spin": "doublet", "⟨S²⟩_in_ωB97M-V": 0.75, "starts_relaxed": {"by the learned potential": 20, "by DFT": 8}, "in_ωB97X-D3(BJ)": {"parts": [{"part": "Ta", "count": 1, "Hirshfeld_charge_e": 0.98, "Hirshfeld_spin": 0.9}, {"part": "H", "count": 1, "distances_Å": {"Ta–H": 2.021}, "Hirshfeld_charge_e": 0.09, "Hirshfeld_spin": 0.05}, {"part": "H", "count": 1, "distances_Å": {"Ta–H": 1.726}, "Hirshfeld_charge_e": -0.06, "Hirshfeld_spin": 0.02}, {"part": "H", "count": 2, "distances_Å": {"Ta–H": 1.74}, "Hirshfeld_charge_e": -0.06, "Hirshfeld_spin": 0.0}, {"part": "H", "count": 1, "distances_Å": {"Ta–H": 2.005}, "Hirshfeld_charge_e": 0.1, "Hirshfeld_spin": 0.04}], "angles_degrees": {"H–Ta–H": [23, 60, 83, 106, 114, 120, 123]}, "zero_point_energy_eV": 0.96, "harmonic_wavenumbers_cm⁻¹": "407 485 524 644 771 795 888 1396 2008 2010 2026 3528", "atoms_Å": "Ta 0.000 0.000 0.000; H 1.791 -0.302 0.886; H 0.926 -0.199 -1.443; H -0.669 1.605 -0.061; H -1.189 -1.271 0.004; H 1.970 -0.355 0.105"}}, {"species": "TaH5⁻", "spin": "doublet", "⟨S²⟩_in_ωB97M-V": 0.75, "starts_relaxed": {"by the learned potential": 20, "by DFT": 8}, "in_ωB97X-D3(BJ)": {"parts": [{"part": "Ta", "count": 1, "Hirshfeld_charge_e": 0.09, "Hirshfeld_spin": 0.93}, {"part": "H", "count": 4, "distances_Å": {"Ta–H": 1.842}, "Hirshfeld_charge_e": -0.22, "Hirshfeld_spin": 0.02}, {"part": "H", "count": 1, "distances_Å": {"Ta–H": 1.798}, "Hirshfeld_charge_e": -0.19, "Hirshfeld_spin": 0.0}], "angles_degrees": {"H–Ta–H": [71, 100, 101, 102, 111, 125, 141]}, "zero_point_energy_eV": 0.739, "harmonic_wavenumbers_cm⁻¹": "125 202 430 621 659 664 941 1569 1624 1626 1674 1785", "atoms_Å": "Ta 0.000 0.000 0.000; H 1.340 0.585 1.120; H -0.342 0.687 -1.626; H -1.237 1.346 0.159; H -0.940 -1.381 0.774; H 0.995 -0.895 -1.256"}}], "run_times": ["ωB97X-D3(BJ) relaxations of a neutral species, with its vibrations, and its single points in four functionals and with spin–orbit coupling, and its ions at that structure, its Hartree–Fock orbitals and its dipole in small fields, in PySCF, 3 runs (1 to 6 atoms): 6 to 240 s each on 4 vCPUs (AMD EPYC).", "CCSD(T) in a quadruple-zeta basis, in PySCF, 9 runs (1 to 6 atoms): 4 to 151 s each on 4 vCPUs (AMD EPYC, Intel Xeon).", "search over the ions' shapes, conformers and spins, with the learned potential OrbMol-v2, 2 runs (5 to 6 atoms): 25 s each on 4 vCPUs (AMD EPYC).", "ωB97X-D3(BJ) relaxations of a cation, with its vibrations, and its single points in four functionals and with spin–orbit coupling, in PySCF, 3 runs (1 to 6 atoms): 4 to 257 s each on 4 vCPUs (AMD EPYC).", "ωB97X-D3(BJ) relaxations of an anion, with its vibrations, and its single points in four functionals and with spin–orbit coupling, in PySCF, 3 runs (1 to 6 atoms): 4 to 297 s each on 4 vCPUs (AMD EPYC)."]}